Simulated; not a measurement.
{"film": "Mo2N", "face": "β-Mo₂N(001)", "precursor": "Mo(N(CH3)2)4", "co_reactants": ["NH3", "H2"], "about": "A calculated cycle of thermal atomic layer deposition (ALD), in growth on one face of the film itself, so it says nothing of nucleation on another material. Its values are calculated, and use a measurement only where they say so. The precursor and the process may never have been tried, and volatility wasn't calculated. * marks an adsorbed species, (g) a gas and (s) a solid. Formulas show which atoms are joined, and no multiple bonds.", "caveat": "In rev-vdW-DF2's tests of this slab with Cl, CO and an adatom, a finer k-mesh than the energies' moved an energy of adsorption by up to 0.03 eV (1.3%), a wider cell (where the site was the same) by 0.01 eV (0.4%), and more held layers by 0.01 eV (0.6%), where the percentages are of those energies' mean size. In rev-vdW-DF2 3.5% of the bulk crystal's phonon modes are imaginary, down to 125i cm⁻¹, so it may distort, though this slab didn't. By that functional's static energies this ending would take up more N wherever the film is stable, so a lone fragment here binds to a face that would probably be partly covered. Vibrations are taken on a rigid slab, so by the reduced mass the stretch of a bond to one of its N, other than H's, can be a quarter or more too low. The film is taken to be this form of the crystal, though it may grow in another, or be amorphous.", "series": ["Thermal ALD on β-Mo₂N(001) with NH3 and then H2, in which the metal's precursor changes", "Thermal ALD on β-Mo₂N(001) from Mo(N(CH3)2)4, in which the co-reactant changes", "Thermal ALD from Mo(N(CH3)2)4 and NH3 and then H2, in which the film or its face changes"], "conditions": "Mo(N(CH3)2)4 at 10 Pa for 2 s, then NH3 at 100 Pa for 10 s, then H2 at 100 Pa for 10 s, each followed by 5 s in vacuum.", "method": {"slab": "The slab was cut from the crystal at rev-vdW-DF2's lattice (a = 4.244, c = 7.987 Å), and is 10.3 Å thick, with its lowest 67% of atoms held and Mo and N outermost. In rev-vdW-DF2 it had the lowest surface energy of 12 endings with the film's own formula, of 8 low-index faces that aren't polar, each in its smallest cell.", "dft": "Plane-wave PAW DFT in our DFT code. Each adsorbed fragment and each step was calculated alone on a slab about 11 to 14 Å wide. Learned potentials proposed poses and paths, and rev-vdW-DF2 gave the structures and the adsorbates' harmonic vibrations. r²SCAN+rVV10, optB88-vdW and RPBE are single points on those. optB88-vdW is close kin to rev-vdW-DF2, so their agreement shows little. RPBE has no dispersion, and can leave a molecule unbound on those structures, which acts as a false barrier to its landing, so its kinetics means little for bulky precursors.", "network": "The steps were listed by rule: the loss of each ligand, the scissions of small fragments, chosen transfers of H and of ligands, and the ways to volatile products. A step outside that list may be faster. A metal complex or silane that any of our cycles doses is taken only in the pose in which it lands, even where a step makes it on the face. Some have a form that is lower by 0.2 to about 2 eV, so such a step can be far too slow. A larger ligand breaks down only by the one or two routes that a rough search with the learned potential PET-MAD found easiest, and takes H in one order. That choice matters: for one Ru precursor, adding other cycles' carbon fragments cut the growth 7 to 600 times, and the precursor's own deposition thousands of times. On a nitride the metal can also take one NH3, or a fragment of it, which may have fewer H as ligands leave. It keeps that while its other ligands leave in one assumed order. The metal and its N then join a nitride as at a kink, bare or with one adsorbed O, or in the further run with one halogen, and nitrides can grow in every run. No N bridges two adsorbed metal atoms, and the slab's own N can be bonded to, but leaves only by way of the solid. An amine or a hydrazine gives the metal N only by breaking on the face. For crowding, species with only N, H and the metal count as a co-reactant's, whichever reactant brought their N.", "rates": "Harmonic transition-state theory, on the adsorbates' own modes less a saddle's lowest, with those under 50 cm⁻¹ raised to that, and ideal gases with their full entropy. There's no tunnelling, and equivalent paths count once. Diffusion and a molecule's landing in its adsorbed state are assumed to have no barrier. An atom joins or leaves a solid, with no barrier, as a bare adatom. On a flat face a lone one usually lies well above the solid, so the last ligand may leave more easily at a real step or island. A metal atom can also do so with one of the face's O, as at a kink, and in a further run with one halogen. Either can give etching, which may or may not be real. Where DFT's layers of a compound film's own elements, or of Al or Zn, gather into islands, atoms also pass straight between those and the solids, which can speed etching as well as growth, though a step's values are a lone adatom's. Other atoms first have to leave theirs.", "simulation": "Our own mean-field rate equations, with 15 sites a nm² and nothing fitted to measurements, ran from the clean face for up to 100 cycles. Residues can go on building up for thousands, so even a growth that isn't marked as still changing may later fall, or stop. By-products never return, one with a metal, Si or B but no C or H leaves no faster than its vapour pressure in that functional allows (where it isn't also a reactant, and the calculated solids and 100 Pa of O2 can make it up; RPBE's is often many powers of ten above the others', and can give false etching), and the face keeps its structure. In a cycle, residues stay on top and block the face, and a solid that their chemical potentials favour is only noted. The precursor was also run by itself, on the steps that all its cycles on this face share, and once more with its metal's carbides, nitrides, oxides and phosphides free to grow and one atomic layer of the film within reach. Any carbon of its own can also become graphite, with no barrier, in a third such run, and in no other. In those three its own O, and its N except on a nitride, are crowded as its other fragments are. No other solid has a surface of its own, so the model can miss the growth of an oxide that ends a real window. The cycles ended sooner only where they repeated exactly, or were very slow to integrate. Any others are marked as still changing if their deposit varied by over 5% plus 0.005 atoms a nm² in the last 30, unless they swing. A swing's mean can depend on the time steps. The metal and each calculated compound of the film's two elements can grow, with no barrier to nucleation or to mixing, though a bare metal atom reaches a compound only through its pure solid, and one atomic layer of the earlier film can react in each cycle, or in the whole of a reactant's run by itself. Many windows rest on that depth. Bare foreign adatoms that are under 1e-20 a site name no solid, unless the face also holds islands of them, or bare carbon chains.", "crowding": "A fragment's binding weakens as in DFT's layers of it, or of one with the same two or more atoms other than H, and steeply beyond the densest, which a small cell can make too sharp for a large ligand. Any other, and NH3, is raised by the layer's spreading pressure times its van der Waals footprint, and if it's volatile by at most its binding. Any attraction in DFT's layers is left out, unless single atoms gather into islands. A gas with a calculated vapour pressure counts as volatile above 1e-4 Pa, a sharp switch that can itself start or stop the growth. Only this cycle's own layers lend their curves, so another cycle on this face may crowd the same fragment differently. A molecule that may lie on top of the layer takes almost no room, so one that evaporates slowly can pile up past a layer. A metal complex's saddle is raised as its reactants are, and any other by the mean of its two sides. There are no hydrogen bonds between unlike species, so NH3 and H2O are hindered too much. In 5678 of our rev-vdW-DF2 calculations of a fragment or a saddle in a layer of another, made after this rule was chosen, the mean rise was 0.52 eV, and 0.80 eV by this rule, whose mean error was 0.50 eV (77% of the rises' mean size). 40% of those layers were of O, CO, Cl or F, and 75% on pure metals. A full layer can jam, since a step's products need their whole size in it, which can give a false lack of growth. Growth can be very sensitive to those sizes: making one residue 7% smaller cut one cycle's a hundredfold, and giving fragments that differ only in H their own sizes, in place of one, moved some onsets by over 200 K, in several functionals alike. The model also assumes that H crowds only H, that bare metal atoms crowd only each other, that a co-reactant's own O, N, halogen, Si, B, Al or Zn species crowd only each other (but for O beside a halide or oxide precursor), and that all the rest crowd each other. In DFT's layers those groups do crowd each other. The assumption stands in for a real layer's defects and for reactions on top of it, so the groups' amounts can add up to more than a real face holds. One further run has a single group. Where a layer was calculated in two cells, and its lone fragment binds more strongly in the wider one than in the narrower, that gain is left out, as is any smaller repulsion."}, "checks_against_measurements": ["This model missed our pass mark against published processes (70% of each outcome right, and temperatures within 50 K, better than guessing their median and 75% in order). So did an earlier version, whose cases guided its changes. It ran at its own doses, on flat faces, and is fitted to no case, but wasn't built blind to any. Growth counted, self-limited or not, at any temperature that the paper tried, unless one foreign solid stayed favoured. The figures are rev-vdW-DF2's. Its new cases are too few for a pass. Of 6 processes that grew the metal, it grew it in 3, but all of those are just old cases with one more dose. In 6 that grew an oxide or a nitride, it grew no metal, but nothing else either. For 7 precursors, its temperatures of decomposition were a mean 219 K from the published ones (42% of the absolute temperature; +162 K with its sign), or 120 K (23%; +40 K) if their carbon can become graphite, against 85 K for guessing their median. Many of the published ones are only upper bounds, and one is disputed. On the old cases, which are no test of the changes, it grew the metal in 19 of the 24 that did (RPBE in 4, and rev-vdW-DF2 in 2 if every adsorbate crowds every other), and wrongly in 3 of the 11 that didn't. It was off by 78 K (16%; +58 K) in 18 lowest reported temperatures of growth, against 47 K for guessing, and by 267 K (50%; +255 K) in 8 of decomposition, or 126 K (24%; +37 K) with graphite, against 86 K. Temperatures outside 50 to 650 °C count as those ends, and without graphite 9 of the 15 precursors didn't decompose below 650 °C. Most of the processes that grew the metal burn the ligands of Ru, Rh or Ir, and none confirms the model's growth from a chloride, or of a silicide or an aluminide.", "The model also missed our pass mark on published processes for Co, Cu, Ni, Pt, W and four nitrides, with no silicide or aluminide among them. They were listed beforehand, but the model was then changed after runs on closely related cycles, and a few weren't calculated. In rev-vdW-DF2 it grew the metal in 13 of 15 that did (7 if every adsorbate crowds every other, and 4 in RPBE), though two of those were only a Cu precursor's own decomposition. The count stayed at 13 until more of nitrogen's steps were added, which made it 14, but that came after these results had been seen, so the gain is no test. It grew the metal in just 2 of 12 more that had been set aside as poorer tests. It grew a conducting nitride in 2 of 10 that did, and only from 450 °C. Of 28 that gave an oxide, another nitride or nothing, it wrongly grew the conductor in 11 (4 with that crowding), and nothing in 14. With O₂ or O₃ as the only co-reactant, all 12 processes of Co, Cu, Ni and W really gave oxides, but it gave the metal in 7. It was off by a mean 122 K (23% of the absolute temperature; +89 K with its sign) in 11 lowest reported temperatures of growth, most of all on the nitrides, against 79 K for guessing their median. In 11 temperatures of decomposition, many only bounds and none on Cu or Ni, it was off by 264 K (51%; +264 K), or 135 K (26%; +84 K) with graphite, against 66 K. Those figures count as 650 °C the 2 that didn't grow below that, and the 7 that didn't decompose (1 with graphite).", "Against the tabulated enthalpies of 26 whole reactions of 12 precursors (halides, carbonyls and RuO₄), for each molecule of precursor, the mean absolute error was 1.57 eV (47% of the mean size) in rev-vdW-DF2, 1.59 (47%) in r²SCAN+rVV10, 1.94 (57%) in optB88-vdW and 1.76 (52%) in RPBE. Every one was too far uphill in every method, so the methods' spread doesn't show this error. VASP repeated three of them in all but RPBE, and was a further 0.05 to 0.36 eV uphill (2% to 13% of the error). In rev-vdW-DF2, 93 differences between them of over 0.3 eV (5.1 on average) were 15% off, and 95% had the right sign. So rev-vdW-DF2 missed our pass mark (0.5 eV and 15%). For 3 that burn two precursors' ligands, the mean absolute error was 5.53 eV (8.9% of the mean size) in rev-vdW-DF2, 4.46 (7.1%) in r²SCAN+rVV10, 5.67 (9.1%) in optB88-vdW and 4.88 (7.8%) in RPBE. So rev-vdW-DF2 missed our pass mark (the same).", "Against 15 barriers of small molecules on Ru, Rh, Ir and NiAl, derived from measurements (three are those of functionals that match molecular beams, one of them RPBE), the mean absolute error was 0.41 eV (46% of the mean size) in rev-vdW-DF2, 0.50 (55%) in r²SCAN+rVV10, 0.35 (39%) in optB88-vdW and 0.16 (18%) in RPBE. On average rev-vdW-DF2 put the 7 from the gas 0.56 eV (77%) too low, the 5 splittings on the surface 0.29 eV (31%) too low and the 3 recombinations 0.28 eV (22%) too high. In rev-vdW-DF2, 29 differences between them of over 0.2 eV (0.87 on average) were 58% off, and 86% had the right sign. So rev-vdW-DF2 missed our pass mark (0.2 eV and 25%, with differences under 50% off and 85% right in sign). RPBE met it. Trends between faces are barely tested. No measured case had a halogen, a precursor or a large ligand, or was on Mo or a silicide.", "Against 9 binding energies of H, O and small molecules on Ru, Rh and Ir, derived from measurements, the mean absolute error was 0.33 eV (29% of the mean size) in rev-vdW-DF2, 0.49 (43%) in r²SCAN+rVV10, 0.33 (29%) in optB88-vdW and 0.29 (25%) in RPBE. In rev-vdW-DF2, all of them were too strong. RPBE's error is mostly that of NH₃ and two alkanes, which it binds too weakly or not at all. In rev-vdW-DF2, 7 differences between them of over 0.2 eV (0.61 on average) were 25% off, and 100% had the right sign. So rev-vdW-DF2 missed our pass mark (0.2 eV and 25%, with differences under 50% off and 85% right in sign). Trends between faces are barely tested. No measured case had a halogen, a precursor or a large ligand, or was on Mo or a compound."], "this_network": {"fragments": 86, "steps": {"with a saddle": 170, "with no saddle on their lowest proposed path": 2, "with an estimated top": 8}, "layers": 13}, "how_steps_are_given": "Each functional's list is the reaction energy and the barrier (electronic, in eV), and log10 of the rate constant per second at 200, 300 and 400 °C. All are for the bare face, and count from reactants that lie apart, so crowding changes them. A rate is the constant times each reactant's coverage, and a landing's is for one site at its dose's pressure. The bonds and the prefactor are rev-vdW-DF2's, and the prefactor goes with the electronic barrier at 300 °C. The lists of fastest steps rank only scissions, chosen transfers and desorption, and not additions or most other reverse steps, which may be faster.", "cycle": {"simulation": "rev-vdW-DF2's at 250 °C", "outcome": "self-limited growth, off the film's composition, with solid C favoured", "its last cycle's balance for each Mo atom, to two figures, without traces but with side reactions, which an endless supply of gas can make huge": "Mo(N(CH3)2)4(g) + 1.2 NH3(g) → MoN(s) + 2.5 CH3NCH2(g) + 0.078 C2H4(g) + 1.7 HCN(g) + 4.2 H2(g) + 1.2 CH4(g)", "route": "One closed route along that cycle's net flows, for one unit of MoN. Others run beside it, so its net reaction needn't be the balance. On balance this route takes up no H2.", "net": {"reaction": "Mo(N(CH3)2)4(g) + NH3(g) → MoN(s) + 4 CH3NCH2(g) + 7/2 H2(g)", "electronic energy, and free energy at 200, 300 and 400 °C with each gas at 1 bar, in eV": {"rev-vdW-DF2": [2.93, -1.68, -2.44, -3.2], "r²SCAN+rVV10": [3.54, -1.06, -1.82, -2.58], "optB88-vdW": [2.99, -1.62, -2.37, -3.14], "RPBE": [2.7, -1.9, -2.66, -3.42]}, "agreement": "The functionals agree on the sign at 300 °C, where they differ by up to 0.84 eV, or 36% of its mean size."}, "doses": [{"dose": "Mo(N(CH3)2)4", "sum": "Mo(N(CH3)2)4(g) + N* → MoN(s) + 4 CH3NC* + 6 H2(g)", "steps": [{"step": "Mo(N(CH3)2)4(g) → Mo(N(CH3)2)4*", "rev-vdW-DF2": [-4.03, 0.0, 3.7, 3.6, 3.6], "r²SCAN+rVV10": [-4.87, 0.0, 3.7, 3.6, 3.6], "optB88-vdW": [-4.11, 0.0, 3.7, 3.6, 3.6], "RPBE": [-0.47, 0.0, -1.6, -2.3, -2.8]}, {"step": "Mo(N(CH3)2)4* → Mo(N(CH3)2)3* + N(CH3)2*", "rev-vdW-DF2": [-1.5, 0.15, 11.6, 11.8, 12.0], "r²SCAN+rVV10": [-1.14, 0.11, 12.0, 12.2, 12.3], "optB88-vdW": [-1.52, 0.14, 11.7, 11.9, 12.1], "RPBE": [-1.81, 0.14, 11.7, 11.9, 12.1], "bonds_at_the_saddle": "Mo–N 2.69 Å", "log10_prefactor": 13.1}, {"step": "Mo(N(CH3)2)3* + N* → Mo(N(CH3)2)3N*", "note": "Its lowest proposed path had no saddle. Any further barrier is the height of a pose on that path over the lowest one.", "rev-vdW-DF2": [0.07, 2.7, 4.4, 5.6], "r²SCAN+rVV10": [-0.06, 0.88, 3.1, 4.7, 5.9], "optB88-vdW": [0.06, 0.91, 2.7, 4.4, 5.6], "RPBE": [0.0, 0.99, 1.9, 3.7, 5.0], "log10_prefactor": 12.5}, {"step": "Mo(N(CH3)2)3N* → Mo(N(CH3)2)2N* + N(CH3)2*", "rev-vdW-DF2": [-0.21, 0.65, 6.4, 7.6, 8.5], "r²SCAN+rVV10": [-0.21, 0.7, 5.9, 7.2, 8.1], "optB88-vdW": [-0.17, 0.64, 6.5, 7.7, 8.5], "RPBE": [0.03, 0.57, 7.3, 8.3, 9.1], "bonds_at_the_saddle": "Mo–N 3.27 Å", "log10_prefactor": 13.3}, {"step": "Mo(N(CH3)2)2N* → Mo(N(CH3)2)N* + N(CH3)2*", "rev-vdW-DF2": [0.68, -2.2, 0.5, 2.5], "r²SCAN+rVV10": [0.68, 1.61, -2.9, 0.0, 2.0], "optB88-vdW": [0.71, 1.53, -2.1, 0.7, 2.6], "RPBE": [0.61, 1.74, -4.3, -1.2, 1.0], "bonds_at_the_saddle": "Mo–N 2.69 Å", "log10_prefactor": 14.1}, {"step": "Mo(N(CH3)2)N* → MoN* + N(CH3)2*", "rev-vdW-DF2": [0.76, 1.2, 0.6, 2.8, 4.3], "r²SCAN+rVV10": [0.85, 1.27, -0.2, 2.1, 3.7], "optB88-vdW": [0.75, 1.19, 0.6, 2.8, 4.3], "RPBE": [0.95, 1.42, -1.7, 0.8, 2.7], "bonds_at_the_saddle": "Mo–N 2.89 Å", "log10_prefactor": 13.3}, {"step": "N(CH3)2* → CH3NCH2* + H*", "times": "4", "rev-vdW-DF2": [-0.66, 0.49, 8.9, 9.6, 10.0], "r²SCAN+rVV10": [-0.59, 0.54, 8.4, 9.1, 9.7], "optB88-vdW": [-0.51, 0.58, 8.0, 8.8, 9.3], "RPBE": [-0.36, 0.7, 6.7, 7.7, 8.4], "bonds_at_the_saddle": "C–H 1.48 Å", "log10_prefactor": 13.9}, {"step": "CH3NCH2* → CH3NCH* + H*", "times": "4", "rev-vdW-DF2": [-0.07, 0.37, 10.1, 10.6, 11.0], "r²SCAN+rVV10": [-0.01, 0.39, 9.8, 10.4, 10.8], "optB88-vdW": [-0.01, 0.38, 9.9, 10.5, 10.9], "RPBE": [0.0, 0.38, 9.9, 10.5, 10.9], "bonds_at_the_saddle": "C–H 1.74 Å", "log10_prefactor": 13.9}, {"step": "CH3NCH* → CH3NC* + H*", "times": "4", "rev-vdW-DF2": [0.0, 0.5, 9.0, 9.7, 10.3], "r²SCAN+rVV10": [0.07, 0.52, 8.8, 9.6, 10.2], "optB88-vdW": [0.11, 0.57, 8.2, 9.1, 9.8], "RPBE": [0.01, 0.49, 9.1, 9.8, 10.4], "bonds_at_the_saddle": "C–H 1.54 Å", "log10_prefactor": 14.2}, {"step": "MoN* → MoN(s), as at a kink, with no saddle by assumption", "reaction_energy_eV": {"rev-vdW-DF2": -1.64, "r²SCAN+rVV10": -1.71, "optB88-vdW": -1.57, "RPBE": -1.44}}, {"step": "2 H* → H2*", "times": "6", "rev-vdW-DF2": [0.37, 0.56, 6.6, 7.8, 8.6], "r²SCAN+rVV10": [0.29, 0.45, 7.8, 8.8, 9.4], "optB88-vdW": [0.26, 0.44, 7.8, 8.8, 9.4], "RPBE": [0.26, 0.42, 8.0, 8.9, 9.6], "bonds_at_the_saddle": "H–H 1.35 Å", "log10_prefactor": 12.7}, {"step": "H2* → H2(g)", "times": "6", "rev-vdW-DF2": [0.58, 0.58, 9.6, 10.5, 11.2], "r²SCAN+rVV10": [0.69, 0.69, 8.4, 9.5, 10.3], "optB88-vdW": [0.55, 0.55, 9.9, 10.7, 11.3], "RPBE": [0.33, 0.33, 12.3, 12.7, 13.0], "log10_prefactor": 15.6}]}, {"dose": "NH3", "sum": "NH3(g) → 3/2 H2(g) + N*", "steps": [{"step": "NH3(g) → NH3*", "rev-vdW-DF2": [-1.28, 0.0, 5.3, 5.2, 5.2], "r²SCAN+rVV10": [-1.35, 0.0, 5.3, 5.2, 5.2], "optB88-vdW": [-1.3, 0.0, 5.3, 5.2, 5.2], "RPBE": [-0.73, 0.0, 5.3, 5.2, 5.2]}, {"step": "NH3* → NH2* + H*", "rev-vdW-DF2": [-0.25, 1.12, 2.8, 4.5, 5.7], "r²SCAN+rVV10": [-0.26, 1.17, 2.3, 4.1, 5.3], "optB88-vdW": [-0.2, 1.15, 2.4, 4.2, 5.4], "RPBE": [-0.05, 1.24, 1.5, 3.4, 4.8], "bonds_at_the_saddle": "N–H 1.48 Å", "log10_prefactor": 14.3}, {"step": "NH2* → NH* + H*", "rev-vdW-DF2": [-0.28, 1.1, 2.9, 4.7, 6.0], "r²SCAN+rVV10": [-0.14, 1.23, 1.5, 3.5, 5.0], "optB88-vdW": [-0.21, 1.15, 2.4, 4.3, 5.6], "RPBE": [-0.09, 1.25, 1.4, 3.4, 4.9], "bonds_at_the_saddle": "N–H 1.34 Å", "log10_prefactor": 14.4}, {"step": "NH* → H* + N*", "rev-vdW-DF2": [-0.07, 1.09, 2.9, 4.7, 6.0], "r²SCAN+rVV10": [-0.04, 1.09, 2.9, 4.7, 5.9], "optB88-vdW": [-0.01, 1.12, 2.5, 4.4, 5.7], "RPBE": [0.01, 1.11, 2.6, 4.5, 5.8], "bonds_at_the_saddle": "N–H 1.45 Å", "log10_prefactor": 14.3}, {"step": "2 H* → H2*", "times": "3/2", "values": "as above"}, {"step": "H2* → H2(g)", "times": "3/2", "values": "as above"}]}, {"dose": "H2", "sum": "4 CH3NC* + 4 H2(g) → 4 CH3NCH2(g)", "steps": [{"step": "H2(g) → H2*", "times": "4", "rev-vdW-DF2": [-0.58, 0.0, 5.8, 5.7, 5.7], "r²SCAN+rVV10": [-0.69, 0.0, 5.8, 5.7, 5.7], "optB88-vdW": [-0.55, 0.0, 5.8, 5.7, 5.7], "RPBE": [-0.33, 0.0, 5.8, 5.7, 5.7]}, {"step": "H2* → 2 H*", "times": "4", "rev-vdW-DF2": [-0.37, 0.18, 12.2, 12.4, 12.6], "r²SCAN+rVV10": [-0.29, 0.15, 12.5, 12.7, 12.8], "optB88-vdW": [-0.26, 0.19, 12.2, 12.4, 12.6], "RPBE": [-0.26, 0.17, 12.4, 12.6, 12.7], "bonds_at_the_saddle": "H–H 1.35 Å", "log10_prefactor": 14.0}, {"step": "CH3NC* + H* → CH3NCH*", "times": "4", "rev-vdW-DF2": [0.0, 0.5, 7.0, 8.0, 8.7], "r²SCAN+rVV10": [-0.07, 0.45, 7.5, 8.4, 9.1], "optB88-vdW": [-0.11, 0.46, 7.4, 8.3, 9.0], "RPBE": [-0.01, 0.48, 7.2, 8.2, 8.9], "bonds_at_the_saddle": "C–H 1.54 Å", "log10_prefactor": 12.4}, {"step": "CH3NCH* + H* → CH3NCH2*", "times": "4", "rev-vdW-DF2": [0.07, 0.43, 7.6, 8.5, 9.1], "r²SCAN+rVV10": [0.01, 0.41, 7.9, 8.7, 9.3], "optB88-vdW": [0.01, 0.39, 8.0, 8.8, 9.4], "RPBE": [0.0, 0.38, 8.1, 8.9, 9.5], "bonds_at_the_saddle": "C–H 1.74 Å", "log10_prefactor": 12.3}, {"step": "CH3NCH2* → CH3NCH2(g)", "times": "4", "rev-vdW-DF2": [2.5, 2.5, -8.4, -3.8, -0.6], "r²SCAN+rVV10": [2.68, 2.68, -10.3, -5.4, -1.9], "optB88-vdW": [2.44, 2.44, -7.8, -3.3, -0.2], "RPBE": [1.28, 1.28, 4.6, 6.9, 8.5], "log10_prefactor": 18.2}]}]}, "competing_reactions": {"fastest_steps_of_each_reactant_and_ligand": {"Mo(N(CH3)2)4*": [{"step": "Mo(N(CH3)2)4* → Mo(N(CH3)2)3* + N(CH3)2*", "values": "as above"}, {"step": "Mo(N(CH3)2)4* → Mo(CH3NCH2)(N(CH3)2)3* + H*", "rev-vdW-DF2": [-0.61, 0.6, 7.4, 8.3, 9.0], "r²SCAN+rVV10": [-0.27, 0.69, 6.5, 7.6, 8.3], "optB88-vdW": [-0.44, 0.66, 6.8, 7.8, 8.5], "RPBE": [-0.24, 0.73, 6.1, 7.3, 8.1], "bonds_at_the_saddle": "C–H 1.57 Å", "log10_prefactor": 13.6}, {"step": "Mo(N(CH3)2)4* + H* → Mo(N(CH3)2)3* + HN(CH3)2*", "rev-vdW-DF2": [-1.44, 1.22, 0.7, 3.0, 4.6], "r²SCAN+rVV10": [-1.07, 1.38, -1.0, 1.6, 3.4], "optB88-vdW": [-1.51, 1.24, 0.6, 2.9, 4.5], "RPBE": [-1.99, 1.27, 0.2, 2.6, 4.2], "bonds_at_the_saddle": "Mo–N 3.78 Å, N–H 1.45 Å", "log10_prefactor": 13.7}, {"step": "Mo(N(CH3)2)4* → Mo(N(CH3)2)4(g)", "rev-vdW-DF2": [4.03, 4.03, -19.6, -12.2, -7.1], "r²SCAN+rVV10": [4.87, 4.87, -28.5, -19.6, -13.4], "optB88-vdW": [4.11, 4.11, -20.5, -13.0, -7.7], "RPBE": [0.47, 0.47, 13.0, 13.1, 13.1], "log10_prefactor": 23.2}], "NH3*": [{"step": "N(CH3)2* + NH3* → HN(CH3)2* + NH2*", "rev-vdW-DF2": [-0.19, 0.15, 11.6, 11.7, 11.7], "r²SCAN+rVV10": [-0.19, 0.11, 12.0, 12.0, 12.0], "optB88-vdW": [-0.2, 0.16, 11.6, 11.6, 11.6], "RPBE": [-0.23, 0.07, 12.4, 12.3, 12.3], "bonds_at_the_saddle": "N–H 1.30 Å, N–H 1.30 Å", "log10_prefactor": 13.0}, {"step": "NH3* + NH* → 2 NH2*", "rev-vdW-DF2": [0.03, 0.74, 5.2, 6.3, 7.1], "r²SCAN+rVV10": [-0.11, 0.61, 6.5, 7.4, 8.0], "optB88-vdW": [0.01, 0.73, 5.3, 6.4, 7.2], "RPBE": [0.04, 0.69, 5.6, 6.7, 7.4], "bonds_at_the_saddle": "N–H 1.39 Å, N–H 1.22 Å", "log10_prefactor": 12.8}, {"step": "NH3* + N* → NH2* + NH*", "rev-vdW-DF2": [-0.19, 0.85, 4.3, 5.6, 6.5], "r²SCAN+rVV10": [-0.21, 0.8, 4.8, 6.0, 6.9], "optB88-vdW": [-0.2, 0.87, 4.0, 5.3, 6.3], "RPBE": [-0.06, 0.88, 3.9, 5.3, 6.2], "bonds_at_the_saddle": "N–H 1.20 Å, N–H 1.45 Å", "log10_prefactor": 13.0}, {"step": "NH3* → NH3(g)", "rev-vdW-DF2": [1.28, 1.28, 2.6, 4.8, 6.3], "r²SCAN+rVV10": [1.35, 1.35, 1.9, 4.2, 5.7], "optB88-vdW": [1.3, 1.3, 2.5, 4.7, 6.2], "RPBE": [0.73, 0.73, 8.5, 9.7, 10.4], "log10_prefactor": 16.1}, {"step": "NH3* → NH2* + H*", "values": "as above"}], "H2*": [{"step": "H2* → 2 H*", "values": "as above"}, {"step": "H2* → H2(g)", "values": "as above"}], "N(CH3)2*": [{"step": "N(CH3)2* + NH3* → HN(CH3)2* + NH2*", "values": "as above"}, {"step": "N(CH3)2* → CH3NCH2* + H*", "values": "as above"}]}, "the_precursor_alone": {"about": "One dose and purge of the precursor on the clean face at 400 °C, in rev-vdW-DF2's simulation.", "gases_given_off_less_taken_up_per_nm2": {"H2(g)": 14, "HCN(g)": 5.8, "Mo(N(CH3)2)4(g)": -1.4, "CH3NCH2(g)": 0.0073}, "left_on_each_nm2": {"C*": 5.7, "N*": 5.0, "C2*": 0.074}, "one_of_its_routes": "Mo(N(CH3)2)4(g) → Mo(s) + 4 HCN(g) + 10 H2(g) + 4 C*", "steps": [{"step": "Mo(N(CH3)2)4(g) → Mo(N(CH3)2)4*", "values": "as above"}, {"step": "Mo(N(CH3)2)4* → Mo(N(CH3)2)3* + N(CH3)2*", "values": "as above"}, {"step": "Mo(N(CH3)2)3* → Mo(N(CH3)2)2* + N(CH3)2*", "rev-vdW-DF2": [0.08, 0.88, 4.4, 6.0, 7.1], "r²SCAN+rVV10": [0.04, 0.9, 4.3, 5.9, 7.0], "optB88-vdW": [0.09, 0.88, 4.4, 6.0, 7.1], "RPBE": [0.38, 0.87, 4.6, 6.1, 7.2], "bonds_at_the_saddle": "Mo–N 3.17 Å", "log10_prefactor": 13.7}, {"step": "Mo(N(CH3)2)2* → Mo(CH3NCH2)(N(CH3)2)* + H*", "rev-vdW-DF2": [-0.33, 0.62, 8.0, 8.9, 9.6], "r²SCAN+rVV10": [-0.27, 0.7, 7.1, 8.2, 8.9], "optB88-vdW": [-0.18, 0.73, 6.8, 7.9, 8.7], "RPBE": [-0.21, 0.67, 7.5, 8.5, 9.2], "bonds_at_the_saddle": "C–H 1.52 Å", "log10_prefactor": 14.3}, {"step": "Mo(CH3NCH2)(N(CH3)2)* → Mo(N(CH3)2)* + CH3NCH2*", "rev-vdW-DF2": [0.6, 1.31, -0.4, 2.0, 3.7], "r²SCAN+rVV10": [0.68, 1.31, -0.4, 2.0, 3.7], "optB88-vdW": [0.63, 1.3, -0.3, 2.1, 3.8], "RPBE": [0.75, 1.4, -1.3, 1.3, 3.1], "bonds_at_the_saddle": "Mo–N 3.27 Å", "log10_prefactor": 13.5}, {"step": "Mo(N(CH3)2)* → Mo(CH3NCH2)* + H*", "rev-vdW-DF2": [-0.11, 0.87, 6.2, 7.6, 8.6], "r²SCAN+rVV10": [-0.18, 0.89, 6.0, 7.4, 8.4], "optB88-vdW": [0.06, 0.96, 5.3, 6.8, 7.9], "RPBE": [0.14, 0.54, 9.7, 10.5, 11.0], "bonds_at_the_saddle": "C–H 1.57 Å", "log10_prefactor": 15.3}, {"step": "Mo(CH3NCH2)* → Mo* + CH3NCH2*", "rev-vdW-DF2": [-0.02, 0.7, 6.4, 7.7, 8.6], "r²SCAN+rVV10": [0.23, 0.86, 4.7, 6.3, 7.4], "optB88-vdW": [-0.02, 0.63, 7.1, 8.3, 9.1], "RPBE": [0.14, 0.67, 6.7, 7.9, 8.8], "bonds_at_the_saddle": "Mo–N 2.91 Å", "log10_prefactor": 13.9}, {"step": "N(CH3)2* → CH3NCH2* + H*", "times": "2", "values": "as above"}, {"step": "CH3NCH2* → CH3NCH* + H*", "times": "4", "values": "as above"}, {"step": "CH3NCH* → CH3NC* + H*", "times": "4", "values": "as above"}, {"step": "CH3NC* → CN* + CH3*", "times": "4", "rev-vdW-DF2": [-0.23, 1.33, -0.1, 2.2, 3.9], "r²SCAN+rVV10": [-0.41, 1.33, -0.1, 2.2, 3.9], "optB88-vdW": [-0.26, 1.29, 0.3, 2.5, 4.1], "RPBE": [-0.08, 1.48, -1.6, 0.9, 2.8], "bonds_at_the_saddle": "N–C 1.95 Å", "log10_prefactor": 13.9}, {"step": "CH3* → CH2* + H*", "times": "4", "rev-vdW-DF2": [-0.22, 0.64, 7.4, 8.4, 9.1], "r²SCAN+rVV10": [-0.15, 0.72, 6.7, 7.8, 8.6], "optB88-vdW": [-0.08, 0.7, 6.9, 8.0, 8.7], "RPBE": [0.0, 0.76, 6.2, 7.4, 8.3], "bonds_at_the_saddle": "C–H 1.70 Å", "log10_prefactor": 14.1}, {"step": "CH2* → CH* + H*", "times": "4", "rev-vdW-DF2": [-0.59, 0.08, 12.5, 12.6, 12.6], "r²SCAN+rVV10": [-0.54, 0.08, 12.5, 12.6, 12.6], "optB88-vdW": [-0.54, 0.1, 12.3, 12.4, 12.5], "RPBE": [-0.53, 0.08, 12.5, 12.5, 12.6], "bonds_at_the_saddle": "C–H 1.48 Å", "log10_prefactor": 13.3}, {"step": "CH* → C* + H*", "times": "4", "rev-vdW-DF2": [-0.25, 0.51, 8.4, 9.2, 9.8], "r²SCAN+rVV10": [-0.2, 0.53, 8.3, 9.1, 9.7], "optB88-vdW": [-0.16, 0.57, 7.8, 8.7, 9.3], "RPBE": [-0.09, 0.61, 7.4, 8.4, 9.1], "bonds_at_the_saddle": "C–H 1.51 Å", "log10_prefactor": 13.8}, {"step": "CN* + H* → HCN*", "times": "4", "rev-vdW-DF2": [0.22, 0.49, 7.1, 8.1, 8.7], "r²SCAN+rVV10": [0.22, 0.46, 7.4, 8.3, 9.0], "optB88-vdW": [0.14, 0.46, 7.4, 8.3, 9.0], "RPBE": [0.16, 0.44, 7.6, 8.5, 9.1], "bonds_at_the_saddle": "C–H 1.55 Å", "log10_prefactor": 12.4}, {"step": "HCN* → HCN(g)", "times": "4", "rev-vdW-DF2": [2.39, 2.39, -8.5, -4.1, -1.0], "r²SCAN+rVV10": [2.56, 2.56, -10.2, -5.5, -2.2], "optB88-vdW": [2.3, 2.3, -7.4, -3.2, -0.3], "RPBE": [1.51, 1.51, 0.9, 3.7, 5.6], "log10_prefactor": 17.0}, {"step": "2 H* → H2*", "times": "10", "values": "as above"}, {"step": "H2* → H2(g)", "times": "10", "values": "as above"}, {"step": "Mo* → Mo(s)", "reaction_energy_eV": {"rev-vdW-DF2": -2.04, "r²SCAN+rVV10": -2.27, "optB88-vdW": -1.96, "RPBE": -2.14}}]}, "by_thermodynamics": {"about": "Each reactant's most favourable overall reaction by itself or with the film, whatever its rate, among the calculated solids and this network's gases, by rev-vdW-DF2's free energy at 300 °C.", "Mo(N(CH3)2)4": {"reaction": "19 Mo2N(s) + Mo(N(CH3)2)4(g) → 8 Mo2C(s) + 23 MoN(s) + 12 H2(g)", "electronic energy, and free energy at 200, 300 and 400 °C with each gas at 1 bar, in eV": {"rev-vdW-DF2": [-6.73, -14.09, -15.07, -16.05], "r²SCAN+rVV10": [-6.39, -13.75, -14.73, -15.71], "optB88-vdW": [-6.58, -13.94, -14.92, -15.91], "RPBE": [-2.46, -9.83, -10.81, -11.79]}, "agreement": "The functionals agree on the sign at 300 °C, where they differ by up to 4.26 eV, or 31% of its mean size."}, "NH3": {"reaction": "Mo2N(s) + NH3(g) → 2 MoN(s) + 3/2 H2(g)", "electronic energy, and free energy at 200, 300 and 400 °C with each gas at 1 bar, in eV": {"rev-vdW-DF2": [-0.3, -0.66, -0.67, -0.69], "r²SCAN+rVV10": [-0.24, -0.6, -0.61, -0.63], "optB88-vdW": [-0.39, -0.75, -0.76, -0.78], "RPBE": [0.36, 0.0, -0.01, -0.03]}, "agreement": "The functionals agree on the sign at 300 °C, where they differ by up to 0.75 eV, or 146% of its mean size."}, "H2": "none"}, "decomposition_in_the_gas": {"method": "Single points in Gaussian bases in our DFT code, on PBE0-D3(BJ) structures, for the single steps that a search with the learned potential OrbMol-v2 found likeliest. Saddles have transition-state theory's rates, and bonds that break without one a ceiling, from rejoining at every collision. The rates are for 10 Pa of the vapour in 100 Pa of N2, and are forward ones alone, so less is lost where the products rejoin. Surfaces, chains and routes of several steps aren't counted, and can be far faster. Against 5 measured rates of silanes' and aluminium alkyls' eliminations at high pressure, the rates were off by a mean factor of 18.1 in ωB97M-V, 19.8 in PBE0-D3(BJ) and 86.0 in r²SCAN-D4. As free-energy barriers, in ωB97M-V, 8 differences between them of over 0.2 eV (0.68 on average) were 29% off, and 100% had the right sign. So ωB97M-V missed our pass mark (tenfold, with differences under 50% off and 85% right in sign). No transition metal's rate was checked, nor the slowing at low pressure. These rates aren't in the simulation.", "Mo(N(CH3)2)4": {"fastest_at_400_°C": "Mo(N(CH3)2)4 → Mo(N(CH3)2)3(CH3N) + CH3", "log10 of a ceiling on the calculated channels' forward rate per second at 200, 300 and 400 °C": {"ωB97M-V": [-1.0, 2.5, 5.1], "PBE0-D3(BJ)": [0.7, 4.1, 6.2], "r²SCAN-D4": [4.8, 6.6, 6.8], "ωB97M(2)": [0.7, 4.1, 6.2]}}, "NH3": {"fastest_at_400_°C": "NH3 → NH2 + H", "log10 of a ceiling on the calculated channels' forward rate per second at 200, 300 and 400 °C": {"ωB97M-V": [-38.2, -29.6, -23.6], "PBE0-D3(BJ)": [-36.8, -28.6, -22.7], "r²SCAN-D4": [-36.3, -28.1, -22.3], "ωB97M(2)": [-38.4, -29.8, -23.8], "CCSD(T)": [-37.9, -29.4, -23.5]}}, "H2": {"fastest_at_400_°C": "H2 → 2 H", "log10 of a ceiling on the calculated channels' forward rate per second at 200, 300 and 400 °C": {"ωB97M-V": [-39.8, -31.6, -25.8], "PBE0-D3(BJ)": [-38.0, -30.1, -24.5], "r²SCAN-D4": [-39.4, -31.3, -25.6], "ωB97M(2)": [-39.8, -31.6, -25.8], "CCSD(T)": [-40.2, -31.9, -26.1]}}}}, "simulated_growth": {"about": "Simulated every 25 °C. Growth is the metal's atoms a nm² in the last cycle, and counts from 0.15. It's unlimited, as in chemical vapour deposition, if it's over 30 or if a dose of the precursor by itself still deposits over a quarter as much after 200 to 1,900 s of it, on the shared steps, which lack any traps or routes that this cycle's add. That deposit may then still be changing, by tenfold or more. What one reactant deposits otherwise is named at about that share, and etching is a net loss of the metal. Such rates assume an endless supply of gas. Self-limited growth needn't be saturated, since the cycle may clear the residues that stop a reactant by itself. A window is where growth is self-limited, the metal's share of the deposit is within 9 at.% of the film's, the precursor doesn't go on depositing with its residues, and no foreign solid is named. One is named only if it's favoured at the end of every dose (in unlimited growth, of the precursor's), among the elements and the incomplete set of compounds, nearly all binary, that were calculated. The face also has to hold over one atom a nm² of each of its foreign elements, even if only in whole ligands, so a solid may be favoured within a window too. Of several, the one that gains most for each of its atoms is named, though another may be more stable. Wherever growth passed those tests as self-limited, up to five cycles were also run with the precursor's dose 100 times as long, and likewise with that of any co-reactant with Al or Zn. The precursor's part of a deposit is its metal, and that co-reactant's is all the rest. Unless that part was then under 4.5 atoms a nm², or under 7.5 times the usual growth, whole runs followed with the dose 10 and 100 times as long, and one that swings gives its mean. A rise from one length to the next is steep if each usual dose's length adds over 0.15 atoms a nm², and over a quarter of the usual growth. Growth doesn't count as self-limited where that part passes 45 atoms a nm² (80 for the precursor on a metal, with a co-reactant of Si or B, or with one of Al or Zn where the precursor alone deposits under 0.15) with or after a steep rise, even if it then levels off. Where the hundredfold dose gave under 45, but over 13.5 and over 22.5 times the usual growth, a dose 1,000 times as long was run too, which counts only if its own rise is steep. All those runs start from the clean face, which a longer dose can poison sooner, so a rise can be missed. The amounts are given up to 400 °C, and not for the further runs. All four functionals put every checked deposition from a halide, a carbonyl or RuO4 too far uphill, by about half of its enthalpy's mean size, so a lack of growth, or etching, may be false even where they agree.", "doubt": "On a nitride the model has only some of the states through which a real cycle may run, and the metal has to lose its halogens and organic ligands before it joins the film. That can decide the outcome, so a lack of growth may be false. In rev-vdW-DF2 a deposit of another composition grows at 175 to 300 and 400 to 625 °C, which doesn't count as the film. At 175 °C the solids gain 1.0 N for each Mo. The precursor's carbon has no sink in the model's main runs, so any that stays shuts the face, and limits the growth by assumption. A lack of deposition by the precursor alone, or a window's upper end, is therefore no sign that it's stable. In the other limit, if its carbon can also become graphite with no barrier, which may be too easy, the precursor alone first goes on depositing at 300 °C in rev-vdW-DF2. Only bare C atoms and chains become graphite, so any other fragments can jam the face, and delay that by over 100 K. Near or below the simulated amounts of C* and N*, DFT's layers rebuild the face or react, so their saturation is unsure, and a real face may go on reacting.", "rev-vdW-DF2": {"outcomes": {"50 °C": "no growth of Mo2N, with solid MoC favoured", "75 °C": "no growth of Mo2N", "100 to 150 °C": "no growth of Mo2N, with solid C favoured", "175 to 300 °C": "self-limited growth, off the film's composition, with solid C favoured", "325 to 375 °C": "no growth of Mo2N, with solid C favoured", "400 to 425 °C": "self-limited growth, off the film's composition, with solid C favoured", "450 to 625 °C": "self-limited growth, off the film's composition", "650 °C": "self-limited growth; a dose converts or removes nearly all of the main solid within reach, so the amounts may depend on that assumed depth"}, "°C": [100, 150, 200, 250, 300, 350, 400], "Mo in a cycle": [0.0052, 0.12, 0.25, 0.19, 0.15, 0.11, 0.17], "N in a cycle": [0.0052, 0.12, 0.25, 0.19, 0.15, 0.11, 0.17], "Mo from the precursor alone, with no sink for its carbon": [0, 0.012, 0, 0, 0, 0, 0], "Mo from the precursor alone, if its residues can form solids, and its carbon graphite, with no barrier": [0, 0.012, 0, 0.0073, 0.94, 3.9, 36], "still_changing_in_the_last_cycle": "50 °C", "C left in broken ligands by its first dose": [7.2, 7.5, 10, 11, 9.7, 5.7, 5.8], "at_150_°C_where_the_cycles_give_no_growth": {"left_on_each_nm2": {"N*": 5.8, "CH2NC*": 4.6, "Mo(N(CH3)2)N*": 0.12}}}, "r²SCAN+rVV10": {"outcomes": {"50 °C": "no growth of Mo2N, with solid MoC favoured", "75 to 125 °C": "no growth of Mo2N", "150 to 175 °C": "no growth of Mo2N, with solid C favoured", "200 to 475 °C": "self-limited growth, off the film's composition, with solid C favoured", "500 to 650 °C": "self-limited growth, off the film's composition"}, "°C": [100, 150, 200, 250, 300, 350, 400], "Mo in a cycle": [0, 0.043, 0.22, 0.59, 0.48, 0.48, 0.59], "N in a cycle": [0, 0.043, 0.22, 0.59, 0.48, 0.48, 0.59], "Mo from the precursor alone, with no sink for its carbon": [0, 0.022, 0, 0, 0, 0, 0], "Mo from the precursor alone, if its residues can form solids, and its carbon graphite, with no barrier": [0, 0.023, 0.0066, 0.056, 0.88, 2.7, 15], "still_changing_in_the_last_cycle": "75 °C", "C left in broken ligands by its first dose": [7.3, 7.5, 10, 11, 10, 6.6, 7.6], "at_175_°C_where_the_cycles_give_no_growth": {"left_on_each_nm2": {"N*": 9.6, "CH2NC*": 5.0, "Mo(N(CH3)2)N*": 0.085, "CN*": 0.073}, "most_limiting_step": "CH2NC* → CN* + CH2*, in the dose and purge of H2. Its barrier on the bare face is 1.23 eV. Made ten times faster both ways, it raises the growth a few cycles later from 0.068 to 0.17, the most of 20 tried that pile up no residue. Over the last 20 of 200 more cycles the mean growth is 0.21 with that haste, and 0.068 without."}}, "optB88-vdW": {"outcomes": {"50 °C": "no growth of Mo2N; a dose converts or removes nearly all of the main solid within reach, so the amounts may depend on that assumed depth", "75 °C": "no growth of Mo2N", "100 to 125 °C": "no growth of Mo2N, with solid C favoured", "150 to 450 °C": "self-limited growth, off the film's composition, with solid C favoured", "475 to 625 °C": "self-limited growth, off the film's composition", "650 °C": "self-limited growth; a dose converts or removes nearly all of the main solid within reach, so the amounts may depend on that assumed depth"}, "°C": [100, 150, 200, 250, 300, 350, 400], "Mo in a cycle": [0, 0.16, 0.32, 0.27, 0.25, 0.24, 0.19], "N in a cycle": [0, 0.16, 0.32, 0.27, 0.25, 0.24, 0.19], "Mo from the precursor alone, with no sink for its carbon": [0, 0.0095, 0, 0.0067, 0, 0, 0], "Mo from the precursor alone, if its residues can form solids, and its carbon graphite, with no barrier": [0, 0.0095, 0, 0.041, 1.7, 10, 110], "C left in broken ligands by its first dose": [7.1, 7.5, 10, 10, 7.4, 6.4, 6.4], "at_125_°C_where_the_cycles_give_no_growth": {"left_on_each_nm2": {"N*": 11, "Mo(N(CH3)2)2N*": 1.4, "CH2NC*": 1.1, "Mo(N(CH3)2)(NH)*": 0.086}, "most_limiting_step": "N(CH3)2* → CH3NCH2* + H*, in the dose and purge of H2. Its barrier on the bare face is 0.58 eV. Made ten times faster both ways, it raises the growth a few cycles later from 0.025 to 0.085, the most of 19 tried that pile up no residue. Over the last 20 of 200 more cycles the mean growth is 0.07 with that haste, and 0.025 without."}}, "RPBE": {"outcomes": {"50 to 75 °C": "no growth of Mo2N, with solid Mo2C favoured", "100 to 650 °C": "no growth of Mo2N"}, "°C": [100, 150, 200, 250, 300, 350, 400], "Mo in a cycle": [0, 0, 0, 0, 0, 0, 0], "N in a cycle": [0, 0, 0, 0, 0.017, 0.0084, 0], "Mo from the precursor alone, with no sink for its carbon": [0, 0, 0, 0, 0, 0, 0], "Mo from the precursor alone, if its residues can form solids, and its carbon graphite, with no barrier": [0, 0, 0, 0, 0, 0, 0], "still_changing_in_the_last_cycle": "350 to 375 °C", "C left in broken ligands by its first dose": [0.9, 0.39, 0.2, 0.12, 0.07, 0.043, 0.029], "at_400_°C_where_the_cycles_give_no_growth": {"left_on_each_nm2": {"N*": 5.8, "C*": 0.96}, "most_limiting_step": "None was found within a few cycles, but making NH3* → NH2* + H* ten times faster both ways helps later. Over the last 20 of 200 more cycles the mean growth is 0.0011 with that haste, and 0.00015 without. No other step was followed so long."}}, "rev-vdW-DF2, if every adsorbate crowds every other": {"50 to 100 °C": "no growth of Mo2N, with solid MoC favoured", "125 to 150 °C": "no growth of Mo2N, with solid C favoured", "175 °C": "unlimited growth, with solid C favoured; the precursor by itself deposits more if its residues can form Mo2C", "200 to 275 °C": "self-limited growth, off the film's composition, with solid C favoured; the precursor by itself deposits more if its residues can form Mo2C", "300 to 375 °C": "unlimited growth, off the film's composition, with solid C favoured; the precursor by itself deposits more if its residues can form MoC", "400 °C": "unlimited growth, with solid C favoured; the precursor by itself deposits more if its residues can form MoC", "425 °C": "unlimited growth, off the film's composition, with solid C favoured; the precursor by itself deposits more if its residues can form MoC", "450 to 475 °C": "self-limited growth, off the film's composition, with solid C favoured; the precursor by itself deposits more if its residues can form MoC", "500 °C": "unlimited growth, off the film's composition, with solid C favoured; the precursor by itself deposits more if its residues can form MoC", "525 °C": "self-limited growth, off the film's composition, with solid C favoured; the precursor by itself deposits more if its residues can form MoC", "550 to 650 °C": "self-limited growth, off the film's composition, with solid C favoured"}}, "one_simulated_cycle": {"about": "Cycle 100 of rev-vdW-DF2's simulation at 250 °C, on each nm². Only the largest amounts are given.", "doses": [{"dose": "Mo(N(CH3)2)4", "gases_given_off_less_taken_up": {"H2(g)": 1.0, "Mo(N(CH3)2)4(g)": -0.19, "HCN(g)": 0.0055}, "left_after_its_purge": {"N*": 7.4, "C*": 5.4, "CH3NC*": 0.67}, "change_in_solids": {"MoN(s)": 0.15}}, {"dose": "NH3", "gases_given_off_less_taken_up": {"H2(g)": 0.45, "NH3(g)": -0.22, "HCN(g)": 0.043}, "left_after_its_purge": {"N*": 7.6, "C*": 5.4, "CH3NC*": 0.73}, "change_in_solids": {"MoN(s)": 0.04}}, {"dose": "H2", "gases_given_off_less_taken_up": {"H2(g)": -0.68, "CH3NCH2(g)": 0.46, "HCN(g)": 0.27, "CH4(g)": 0.23, "C2H4(g)": 0.015}, "left_after_its_purge": {"N*": 7.6, "C*": 5.4}, "change_in_solids": {}}]}, "simulated_window_up_to_400_°C": {"rev-vdW-DF2": "none", "r²SCAN+rVV10": "none", "optB88-vdW": "none", "RPBE": "none", "agreement": "No functional has one.", "rev-vdW-DF2, if every adsorbate crowds every other": "none", "self-limited growth, without the window's other conditions": {"rev-vdW-DF2": "175 to 300 and 400 °C", "r²SCAN+rVV10": "200 to 400 °C", "optB88-vdW": "150 to 400 °C", "RPBE": "none"}}}